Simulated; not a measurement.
{"formula": "SrNiAl4", "space_group": "Cmcm", "property": "optical response and colour of a metal", "method": {"name": "r²SCAN", "program": "dft", "known_error": "In our tests on 21 metals, its reflectance near 633 nm missed the measured one by 4 percentage points in the median, but by 19 to 28 in copper, TiN and AuAl₂, and in an earlier test by 38 in VN."}, "notes": ["The spectrum is that of independent particles, without local fields or spin–orbit coupling. The free electrons' damping isn't calculated, but taken as 0.1 eV. The transitions between bands are smeared by 0.1 eV, and their lifetimes, which would smooth peaks and dips, are left out.", "A reflectance is a flat surface's at normal incidence, and the colour is that of its mirror reflection in daylight. They and ε are means over polarisations. The film is free-standing and has that mean ε, and the sunlight is AM1.5G. The sphere is far smaller than the wavelength, and a value for a range is a mean over photon energy.", "The lowest plasmon is taken as the first energy at which ε₁ rises through zero with an ε₂ under 2, or under 5 if that zero is sharp. The strongest peak of energy loss can lie far higher. Over 8 eV ε₁ often grazes zero, so the plasmon can be many eV wide, and another zero could have counted. Its energy hasn't been tested against measurement."], "structure": {"cell": {"a": 4.135, "b": 16.077, "c": 6.721}, "sites": [["Sr", "4c", 0, 0.3823, 0.25], ["Ni", "4c", 0, 0.7249, 0.25], ["Al", "4a", 0, 0, 0], ["Al", "4c", 0, 0.5811, 0.25], ["Al", "8f", 0, 0.1937, 0.0566]], "relaxed_in": "r²SCAN", "starting_structure": "a guess, made by putting other elements into another crystal's structure, and relaxing or resizing it with learned potentials"}, "values": {"unscreened_plasma_energy_of_free_electrons_eV": 4.83, "least_unscreened_plasma_energy_over_polarisations_eV": 3.54, "polarisation_of_plasmon_and_onset": "along a", "lowest_plasmon_eV": 14.02, "interband_onset_eV": null, "reflectance_percent": {"450 nm": 59, "550 nm": 58, "633 nm": 62, "650 nm": 62}, "permittivity_at_633_nm": {"ε1": -6.4, "ε2": 23}, "interband_ε2": {"0.5 eV": 63, "0.75 eV": 53, "1 eV": 41, "1.25 eV": 32, "1.5 eV": 24, "2 eV": 21, "3 eV": 14, "5 eV": 5.4}, "plasmonic_quality_−ε1/ε2_at_633_nm": 0.28, "colour_CIELAB": {"L*": 81, "a*": 2, "b*": 0, "C*": 2}, "sunlight_absorbed_by_an_opaque_piece_percent": 35, "daylight_through_a_10_nm_film_percent": 21, "width_of_hyperbolic_range_eV": 0.0, "absorption_of_a_small_sphere_in_water_um2_per_um3": {"400 to 700 nm": 15, "700 to 1350 nm": 4.6}, "mean_interband_ε2_from_800_to_2500_nm": 42}, "ground_state": {"method": "r²SCAN", "program": "dft", "energy_above_hull_meV_per_atom": 76, "magnetic_order": "none"}, "notes_on_the_results": {"notes": ["The free electrons' plasma energy is 4.83 eV (6.1 along a, 3.5 along b and 4.5 along c). The plasmon is given for light polarised along a, where the crystal conducts best. With the transitions between bands, the lowest plasmon lies at 14.02 eV, where that polarisation's ε₁ rises through zero and ε₂, with the free electrons' part, is 0.33.", "For light polarised along a, the ε₂ of the transitions between bands is already over 1 at 0.3 eV, the lowest energy that is looked at, so no onset is given. A clear window, in which it stays under 1 just above the plasmon, is looked for only where the plasmon lies under 5 eV.", "At 633 nm, depending on the polarisation, it reflects 61% along a, 60% along b and 65% along c, a contrast of 5 points.", "The absorption of a small sphere of it in water has no strong, clear peak between 0.5 and 5 eV, but rises to 97 μm² per μm³ by 5 eV. The sphere's plasmon needs ε₁ near −3.5 and a small ε₂.", "From 1.62 eV to 1.88 eV, ε₁ is negative for one polarisation and positive for another, and that is the widest of several such stretches. But to count as hyperbolic it has to be larger in size than ε₂ in both, and no such range is 0.05 eV wide. Within that stretch it comes nearest at 1.76 eV, where ε is −10 + 17i along a, 3.0 + 26i along b and −4.3 + 29i along c.", "The remaining notes are on the crystal's structure and ground state.", "Another structure of this formula, one from Alexandria in space group Pmma, lies 60 meV per atom below the crystal."]}, "run_times": {"this_property": ["r²SCAN single point with independent-particle optics (12 atoms, 360 k-points, 180-point k-mesh for the optics, 128 bands, k·p interpolation between the k-points): 1.9 min on 4 vCPUs (Intel Xeon)."]}}